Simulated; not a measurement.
{"formula": "YNb2Mn9", "space_group": "C2/m", "property": "plasma frequency and Fermi velocity", "method": {"name": "r²SCAN", "program": "The DFT code and BoltzTraP2 26.3.1", "known_error": "In our tests on 28 metals, its plasma frequencies missed the measured ones by 13% in the median and were mostly too high, most of all in the magnets Fe and FeSn, at 1.7 and 2.6 times the measured."}, "notes": ["BoltzTraP2 interpolated the bands from 3958 irreducible k-points. The sums over the Fermi surface are at 300 K, without spin–orbit coupling. The plasma frequency is Drude's, unscreened. All electrons are taken to have one mean free path λ, which isn't calculated. Correlations that make electrons heavier are left out.", "These are the figures of the magnetic order that is given, and can change much with that order.", "The remaining notes are on the crystal's structure and ground state.", "r²SCAN can give a metal moments that are too large, or that the real one lacks, and can choose the wrong order.", "r²SCAN's large moments on Mn made several metals' volumes over 5% too large in our tests."], "structure": {"cell": {"a": 8.852, "b": 5.183, "c": 8.761, "beta": 109.98}, "sites": [["Y", "2a", 0, 0, 0], ["Nb", "4i", 0.1295, 0, 0.4289], ["Mn", "2d", 0, 0.5, 0.5], ["Mn", "4i", 0.3373, 0, 0.0122], ["Mn", "4i", 0.4058, 0, 0.731], ["Mn", "8j", 0.1705, 0.2476, 0.7405]], "relaxed_in": "r²SCAN", "starting_structure": "a calculated one from the Alexandria database"}, "values": {"plasma_frequency_eV": 0.98, "rms_fermi_velocity_1e5_m_per_s": 1.13, "resistivity_times_mean_free_path_1e-16_ohm_m2": 63.8, "lowest_plasma_frequency_eV": 0.78, "highest_plasma_frequency_eV": 1.08, "resistivity_times_mean_free_path_along_best_axis_1e-16_ohm_m2": 52.5, "resistivity_times_mean_free_path_along_worst_axis_1e-16_ohm_m2": 89.1}, "ground_state": {"method": "r²SCAN", "program": "dft", "energy_above_hull_meV_per_atom": 50, "magnetic_order": "antiferromagnetic"}, "notes_on_the_results": {"notes": ["The plasma frequency is 1.08 eV along b, 1.03 at 10° from [10−1] and 0.78 at 10° from [101], with a root mean square of 0.98. On their own k-mesh, these sums have 0.45 states per eV and atom at the Fermi level.", "The resistivity times λ is 52.5 × 10⁻¹⁶ Ω m² along b, 59.7 at 9° from [10−1] and 89.1 at 10° from [101], with a harmonic mean of 63.8.", "The remaining notes are on the crystal's structure and ground state.", "The crystal's relaxation began in space group R-3m with 12 atoms in the primitive cell, and didn't keep that symmetry."]}, "run_times": {"this_property": ["r²SCAN single point with band energies, 32 runs (24 atoms, 240 k-points, spin-polarised): from 1.8 min (bands at 64 k-points) to 3.6 min (bands at 267 k-points) on 16 vCPUs (AMD EPYC), summing to 93 min.", "BoltzTraP2, band interpolation and Boltzmann transport, 4 runs (24 atoms, 32 bands): from 5 s (64 irreducible k-points) to 14 s (1,334 irreducible k-points) on 4 vCPUs (Intel Xeon), summing to 30 s.", "BoltzTraP2, band interpolation and Boltzmann transport (24 atoms, 32 bands, 3,958 irreducible k-points): 71 s on 32 vCPUs (AMD EPYC).", "Together these used 25 vCPU-hours."]}}